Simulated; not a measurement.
{"formula": "TiNbPd2", "space_group": "Pmmm", "property": "electric field gradients and quadrupole couplings", "method": {"name": "r²SCAN", "program": "our DFT code", "known_error": "In our tests on 74 crystals, none a known magnet or with a U, 83 quadrupole couplings lay typically 10% from the measured ones, but small ones can be far off, and in four salts with nearly degenerate d orbitals Fe's Mössbauer splittings were mostly 1.6 to 3 times too large."}, "notes": ["The gradients are for atoms at rest. Vzz is the tensor's principal value of largest size. A coupling is the size of eQVzz/h, for the isotope's tabulated quadrupole moment Q (Stone, IAEA, INDC(NDS)-0833, 2021).", "The gradient at Pd is what is left of large parts that cancel. In our repeats of gradients over 0.3 × 10²¹ V/m² that passed our other checks, our DFT code's and VASP's sizes differed by over a quarter at 3 of 36 sites of Pd and 12 of 55 of Pt.", "The gradients are those of the magnetic state, whose order, uneven filling of the orbitals or slight distortion can give a site a gradient or an asymmetry that the structure's symmetry forbids. Where it makes a site's atoms differ, the largest is given. An NQR line leaves out the hyperfine field of that order, which would split it.", "The remaining notes are on the crystal's structure and ground state.", "r²SCAN can give a metal moments that are too large, or that the real one lacks, and can choose the wrong order."], "caution": "Some of these results are doubtful; see the notes after them.", "values": {"sites": {"Ti": {"Vzz_1e21_V_per_m2": -1.46, "asymmetry": 0.51, "isotope": "49Ti", "quadrupole_coupling_size_MHz": 8.7, "highest_NQR_line_MHz": 1.81}, "Nb": {"Vzz_1e21_V_per_m2": 1.62, "asymmetry": 0.4, "Vzz_axis": "along c (towards a neighbouring Ti)", "isotope": "93Nb", "quadrupole_coupling_size_MHz": 12.5, "highest_NQR_line_MHz": 2.06}, "Pd": {"Vzz_1e21_V_per_m2": -0.76, "asymmetry": 0.25, "isotope": "105Pd", "quadrupole_coupling_size_MHz": 12.1, "highest_NQR_line_MHz": 3.6}}}, "structure": {"cell": {"a": 2.805, "b": 4.009, "c": 5.602}, "sites": [["Ti", "1a", 0, 0, 0], ["Nb", "1c", 0, 0, 0.5], ["Pd", "2t", 0.5, 0.5, 0.2466]], "relaxed_in": "r²SCAN", "starting_structure": "a calculated one from the Alexandria database"}, "ground_state": {"method": "r²SCAN", "program": "our DFT code", "energy_above_hull_meV_per_atom": 80, "magnetic_order": "antiferromagnetic"}, "notes_on_the_results": {"notes": ["By Löwdin's projections, Nb's d orbitals hold 4.35 electrons, and dxy + dx²−y² − (dxz + dyz)/2 − dz² is −0.10, with z along the axis of Vzz. These counts move charge from anions to cations, so they compare only between sites with like neighbours, and to about 0.03 electron. A positive imbalance makes Vzz more positive, but uneven p orbitals, which aren't counted, often outweigh it.", "At Ti and Pd, a coarser mesh of k-points may change the gradient by up to a quarter, or by 0.04 × 10²¹ V/m² where it is small."]}, "run_times": {"this_property": ["Our DFT code, r²SCAN single point with electric field gradients, 2 runs (8 atoms, spin-polarised): 15 s (1,440 k-points) and 32 s (3,000 k-points) on 16 vCPUs (AMD EPYC).", "Our DFT code, r²SCAN single point (8 atoms, 648 k-points, spin-polarised): 27 s on 16 vCPUs (Intel Xeon).", "Together these used 20 vCPU-minutes."]}}